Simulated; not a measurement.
{"formula": "CsTl2CeF6", "space_group": "P2_1/c", "property": "relaxed structure and formation energy", "method": {"name": "r²SCAN+U (U = 1 eV on Ce)", "program": "dft", "known_error": "On oxides and halides of Ce and uranium in our tests, it missed measured formation enthalpies by 0.04 eV per atom on average."}, "notes": ["The values with spin–orbit coupling rest on a further run, with no atom moved and the spins started along c. All the others leave it out.", "The hull is built from a list of measured and predicted phases of these elements, in the same method. Most of those were relaxed by a learned potential and then loosely by DFT, which in a few left the potential's cell as it was.", "The energies of the metals with a U, and of O₂, F₂ and Cl₂, each have a shift that is fitted to measured formation enthalpies.", "In our tests on fluorides of Cr and Co, the method favoured the metal's higher valence by about 0.2 eV per metal atom, which bears on the energy above the hull.", "A label such as F1 counts that element's sites, in the structure's order.", "The formation energy is relative to bcc Cs, hcp Tl, Ce's fitted energy and F₂'s fitted energy.", "Our list of phases has no other structure of this formula, so none was compared.", "The electrons with a U may settle in several states, and this is the lowest that a search found in this cell. The moment on Ce is the spin alone, without the orbital moment, which opposes the spin and is usually larger.", "The formation energy isn't corrected for spin–orbit coupling.", "In our tests on UO₂, CeO₂ and CeF₃, the gap in r²SCAN+U was about 1 to 3 eV too narrow (against the measured gaps in Chen and Kaltsoyannis, J. Phys. Chem. C 126, 11426, 2022; Lukens et al., Chemical Science, 2023; and Itoh et al., Journal of Luminescence, 2009).", "With spin–orbit coupling a gap in r²SCAN+U is usually too narrow, so it needn't be nearer the real one than the gap without.", "r²SCAN+U can choose the wrong magnetic order, or give one to a crystal that really has none."], "caution": "Some of these results are doubtful; see the notes after them.", "structure": {"cell": {"a": 6.571, "b": 7.33, "c": 11.357, "beta": 123.46}, "sites": [["Cs", "2a", 0, 0, 0], ["Tl", "4e", 0.2197, 0.0368, 0.731], ["Ce", "2d", 0.5, 0, 0.5], ["F", "4e", 0.1634, 0.139, 0.4772], ["F", "4e", 0.2372, 0.7587, 0.3884], ["F", "4e", 0.4266, 0.104, 0.2878]], "relaxed_in": "r²SCAN+U (U = 1 eV on Ce)", "before_relaxation": {"source": "a calculated one from the Alexandria database", "space_group": "P2_1/c", "cell": {"a": 6.747, "b": 7.293, "c": 11.71, "beta": 123.69}, "sites": [["Cs", "2a", 0, 0, 0], ["Tl", "4e", 0.2262, 0.0321, 0.7341], ["Ce", "2d", 0.5, 0, 0.5], ["F", "4e", 0.1654, 0.1455, 0.4633], ["F", "4e", 0.26, 0.7459, 0.4009], ["F", "4e", 0.4249, 0.0908, 0.2898]]}}, "values": {"formation_energy_eV_per_atom": -3.079, "energy_above_hull_meV_per_atom": 62, "band_gap_eV": 1.54, "gap_is_direct": true, "least_direct_gap_eV": 1.54, "density_g_per_cm3": 5.79, "volume_Å3_per_atom": 22.82, "magnetic_order": "ferromagnetic", "kind_of_order_is_decided_in_this_method": false, "net_moment_μB_per_formula_unit": 1.0, "band_gap_with_spin_orbit_eV": 1.32, "dimensions_of_bonding": 3, "is_polar": false, "nearest_neighbours_Å": {"Ce–F": 2.3, "Tl–F": 2.65, "Cs–F": 2.92}, "neighbours": {"Cs": "6 F (2 at 2.92, 2 at 3.00 and 2 at 3.13 Å) [CsF₆ octahedron, angles 72 to 108°]", "Tl": "6 F at 2.65 to 2.93 Å", "Ce": "6 F (2 at 2.30, 2 at 2.31 and 2 at 2.32 Å) [CeF₆ octahedron, angles 84 to 96°]", "F1": "1 Ce at 2.32 Å, 2 Tl at 2.65 and 2.80 Å and 1 Cs at 2.92 Å", "F2": "1 Ce at 2.30 Å, 2 Tl at 2.77 and 2.93 Å and 1 Cs at 3.13 Å", "F3": "1 Ce at 2.31 Å, 2 Tl at 2.66 and 2.87 Å and 1 Cs at 3.00 Å"}, "shortest_distances_of_other_pairs_Å": {"Tl–Ce": 3.95}, "lowest_mixture_of_other_formulas": [{"formula": "CsCeF4", "space_group": "Pnma", "share_of_atoms": 0.6, "formation_energy_eV_per_atom": -3.973, "structure_is_by_analogy": true}, {"formula": "TlF", "space_group": "Pbcm", "share_of_atoms": 0.4, "formation_energy_eV_per_atom": -1.893, "structure_is_from": "the Materials Project"}], "energy_above_that_mixture_meV_per_atom": 62}, "notes_on_the_results": {"notes": ["DFT reaches this structure both by itself and after a learned potential has taken the relaxation's first steps. No distortion of lower symmetry was looked for, except any that an order of spins or orbitals brings, so the crystal may be unstable against one.", "The lowest orders that were compared lie within 1 meV per magnetic atom of each other, so in this method the crystal would order only below about 10 K, if at all, unless other pairs of spins couple more strongly.", "Through its 6 F, Tl shares edges with 1 Tl and 2 Ce, and corners with 4 Tl (Tl–F–Tl 116 to 132°) and 2 Ce. Through its 6 F, Ce shares edges with 4 Tl, and corners with 4 Tl. That count leaves out Cs.", "The magnetic order is undecided, since the lowest states are too close to rank with confidence.", "Occupations of the f shells' natural orbitals, out of 1 for each spin, with U = 1 eV on Ce: Ce, majority 1.00, 0.03 × 3, 0.01 × 3 and minority 0.03 × 2, 0.02, 0.01 × 3, 0.00.", "The band gap is direct, at Γ. Both edges of the gap belong to the majority spin."]}, "run_times": {"relaxation_and_ground_state": ["The learned potential PET-MAD, first guess at the structure, which DFT may not use (20 atoms): 22 s on 4 vCPUs (AMD EPYC).", "r²SCAN+U single point, 10 runs (20 atoms): from 46 s (12 k-points, spin-polarised, light settings) to 3.4 min (24 k-points, spin-polarised) on 4 vCPUs (Intel Xeon), summing to 21 min.", "r²SCAN+U single point, 9 runs (spin-polarised): from 28 s (20 atoms, 24 k-points, light settings) to 3.0 min (20 atoms, 96 k-points) on 16 vCPUs (Intel Xeon), summing to 15 min.", "r²SCAN+U search for the lowest filling of the orbitals, 3 runs (20 atoms, spin-polarised, light settings): from 47 s to 77 s (both of those: 8 k-points) on 4 vCPUs (Intel Xeon), summing to 3.2 min.", "r²SCAN+U relaxation, 3 runs (20 atoms, spin-polarised): from 90 s (18 k-points, 5 steps) to 6.3 min (24 k-points, 11 steps) on 16 vCPUs (Intel Xeon), summing to 14 min.", "r²SCAN+U single point with band energies, 3 runs (20 atoms, spin-polarised): from 50 s (18 k-points, bands at 15 k-points) to 2.5 min (96 k-points, bands at 73 k-points) on 16 vCPUs (Intel Xeon), summing to 4.7 min.", "r²SCAN+U+SOC single point with band energies, 2 runs (20 atoms, 18 k-points): 4.1 min (bands at 15 k-points) and 11 min (with a search for the band edges over many further k-points) on 16 vCPUs.", "Together these used 15 vCPU-hours."]}}